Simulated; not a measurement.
{"formula": "C16H16Cl2GaNO3", "space_group": "P-1", "property": "refractive index and optical absorption", "method": {"name": "r²SCAN+rVV10 by independent particles, moved to HSE06's gap, without excitons, local fields, phonons or spin–orbit coupling", "program": "dft", "known_error": "In our tests on three crystals of molecules or rare-gas atoms the refractive index was 6 to 9% too high, partly because their relaxed cells are denser than the measured ones."}, "notes": ["Local fields, which are strong in a molecule or a molecular ion, would lower the index most along its bonds, and can halve the birefringence, though they hardly changed a carbonate's.", "The onsets rest on HSE06's gap, which is too narrow in such crystals, and leave out excitons, which lower a real edge and so take back much of that error, or reverse it. In our two tests, that gap lay 0.3 and 0.4 eV above the measured edge of absorption.", "Coordinates of k are in the reciprocal axes of the conventional cell."], "caution": "The crystal's structure or ground state is in some doubt; see the notes after the results.", "structure": {"cell": {"a": 7.404, "b": 10.075, "c": 11.498, "alpha": 96.33, "beta": 94.31, "gamma": 110.88}, "sites": [["N", "2i", 0.209, 0.2537, 0.4028], ["H", "2i", 0.0497, 0.8524, 0.802], ["H", "2i", 0.0934, 0.7059, 0.9507], ["H", "2i", 0.1005, 0.5569, 0.0782], ["H", "2i", 0.0997, 0.0575, 0.297], ["H", "2i", 0.1292, 0.4037, 0.7204], ["H", "2i", 0.0987, 0.8423, 0.3317], ["H", "2i", 0.1851, 0.6846, 0.4588], ["H", "2i", 0.1357, 0.5314, 0.6257], ["H", "2i", 0.2575, 0.3771, 0.9247], ["H", "2i", 0.3409, 0.5594, 0.7284], ["H", "2i", 0.331, 0.6726, 0.2599], ["H", "2i", 0.3536, 0.7832, 0.6591], ["H", "2i", 0.3673, 0.2823, 0.8259], ["H", "2i", 0.3908, 0.0716, 0.21], ["H", "2i", 0.4096, 0.9539, 0.0878], ["H", "2i", 0.3859, 0.8884, 0.8519], ["Ga", "2i", 0.3321, 0.3801, 0.5553], ["C", "2i", -0.0105, 0.655, 0.8726], ["C", "2i", 0.035, 0.2618, 0.2114], ["C", "2i", 0.1184, 0.4918, 0.1438], ["C", "2i", 0.1665, 0.3259, 0.3128], ["C", "2i", 0.1694, 0.1152, 0.3842], ["C", "2i", 0.1701, 0.8837, 0.4211], ["C", "2i", 0.2146, 0.0306, 0.4638], ["C", "2i", 0.2175, 0.7965, 0.4912], ["C", "2i", 0.2219, 0.4779, 0.6682], ["C", "2i", 0.248, 0.558, 0.2452], ["C", "2i", 0.2701, 0.4758, 0.3311], ["C", "2i", 0.306, 0.0883, 0.5809], ["C", "2i", 0.309, 0.2892, 0.9093], ["C", "2i", 0.3143, 0.8532, 0.6058], ["C", "2i", 0.3593, -0.0041, 0.6499], ["C", "2i", 0.4871, 0.0248, 0.1686], ["O", "2i", 0.3425, 0.2197, 0.6286], ["O", "2i", 0.3855, 0.5321, 0.4337], ["O", "2i", 0.4563, 0.0616, 0.7581], ["Cl", "2i", 0.1082, 0.1256, 0.9078], ["Cl", "2i", 0.4951, 0.3148, 0.0261]], "relaxed_in": "r²SCAN+rVV10", "starting_structure": "a measured one from the Crystallography Open Database"}, "values": {"refractive_index_at_long_wavelengths": 1.86, "electronic_permittivity": 3.48, "refractive_index_at_589_nm": 2.02, "refractive_index_at_589_nm_by_polarisation": {"at 26° from a": 1.63, "at 57° from b": 2.0, "at 37° from b": 2.36}, "birefringence_at_long_wavelengths": 0.501, "birefringence_at_589_nm": 0.728, "abbe_number": null, "onset_of_direct_absorption_at_1_per_μm_eV": 2.58, "onset_above_band_gap_eV": 0.09, "onset_of_direct_absorption_at_10_per_μm_eV": 2.71, "direct_absorption_at_589_nm_per_μm": 0, "efficiency_of_an_ideal_solar_cell_0.5_μm_thick_by_direct_absorption_percent": 10.5}, "ground_state": {"method": "r²SCAN+rVV10", "program": "dft", "energy_above_hull_meV_per_atom": 261, "magnetic_order": "none"}, "notes_on_the_results": {"notes": ["Every transition is moved up by 0.65 eV, which makes the least direct gap 2.51 eV, as in HSE06. The band gap in HSE06 is 2.49 eV, and without phonons nothing is absorbed between the two.", "The transition across r²SCAN+rVV10's least direct gap, at a point near k = (−0.5, 0.33, 0.17), is forbidden or nearly so: its Kane energy 2|p|²/m is under 0.01 eV. The first transition at that point whose mean Kane energy is 1 eV or more lies 2.68 eV higher.", "Some polarisation reaches 1 per μm at 2.53 eV, and at 2.80 eV all of them do, a spread of 0.27 eV. The first polarisation lies at 22° from b and the last at 26° from b, 47° apart.", "Up to 10 eV, the mean ε₂, smoothed by 0.1 eV, has peaks of 3.1 at 3.1 eV, 0.61 at 4.2 eV, 2.0 at 5.2 eV and 2.4 at 6.1 eV.", "The mean index rises by 0.2893 from 656 to 486 nm, for an Abbe number of 3.5, which doesn't count, since the crystal absorbs at or near those wavelengths.", "Sunlight (AM1.5G) offers 6.4 mA/cm² above the band gap of 2.49 eV, of which a film 500 nm thick on a mirror, with no reflection at its front, absorbs 5.2. With only the radiative loss of a perfect absorber with that gap, a film's efficiency would be 10.5%.", "The remaining notes are on the crystal's structure and ground state.", "Its volume ends 5% smaller than in the measured structure from which it began. The calculation leaves out thermal and zero-point expansion.", "In our tests on crystals of molecules, so narrow a gap in r²SCAN+rVV10 was typically 25 to 40% narrower than HSE06's, which may itself be too narrow."]}, "run_times": {"this_property": ["HSE06 single point with band energies (78 atoms, 12 k-points, bands at 7 k-points): 69 s on 32 vCPUs (Intel Xeon).", "r²SCAN+rVV10 single point with independent-particle optics (78 atoms, 24 k-points, 12-point k-mesh for the optics, 320 bands, k·p interpolation between the k-points): 62 s on 16 vCPUs (Intel Xeon).", "r²SCAN+rVV10 single point with independent-particle optics (78 atoms, 24 k-points, 1 k-point for the optics, 101 empty bands): 47 s on 16 vCPUs (Intel Xeon).", "Together these used 66 vCPU-minutes."]}}